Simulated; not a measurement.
{"formula": "GeVO(PO4)", "space_group": "P-1", "property": "magnetic ground state among collinear orders", "method": {"name": "r²SCAN+U (U = 1 eV on V)", "program": "dft", "known_error": "On oxides and halides with a U in our tests, it told rightly whether a magnet has a net moment or is an antiferromagnet in 158 of 184, missed measured ordered moments by 0.3 μB on average, and gave an order to 10 of 11 that really have none. Its competing phases and elements may have used one too. Put on one zero, their energies agreed within 0.13 meV per atom in nine of ten, but about one magnetic run in fifty ended in another state."}, "notes": ["The moments are spins alone, and a site's is that within a sphere whose radius is about 0.4 of its atom's shortest bond.", "In our tests on oxides, the gap in r²SCAN with a U missed measured ones by 0.5 eV on average, and was about as often too wide as too narrow."], "caution": "Some of these results are doubtful; see the notes after them.", "structure": {"cell": {"a": 5.238, "b": 6.529, "c": 6.826, "alpha": 112.48, "beta": 107.46, "gamma": 95.79}, "sites": [["Ge", "2i", 0.1555, 0.274, 0.0178], ["V", "2i", 0.3366, 0.8597, 0.7437], ["P", "2i", 0.3289, 0.3081, 0.6063], ["O", "2i", 0.0681, 0.2722, 0.4109], ["O", "2i", 0.274, 0.1689, 0.7372], ["O", "2i", 0.2782, 0.0208, 0.0372], ["O", "2i", 0.4369, 0.7585, 0.4727], ["O", "2i", 0.4216, 0.5654, 0.7828]], "relaxed_in": "r²SCAN+U (U = 1 eV on V)", "starting_structure": "a calculated one from the Open Quantum Materials Database"}, "values": {"magnetic_order": "antiferromagnetic", "kind_of_order_is_decided_in_this_method": true, "net_moment_μB_per_formula_unit": 0.0, "site_moments_μB": {"V": [1.54, -1.54]}, "list_of_orders": [{"order": "the ground state's order (spins opposed in none of the V–V pairs at 3.07 Å, all at 4.82 Å, none at 4.98 Å and none at 5.08 Å)", "energy_meV_per_magnetic_atom": -0.9}, {"order": "spins opposed in none of the V–V pairs at 3.07 Å, all at 4.82 Å, all at 4.98 Å and all at 5.08 Å", "energy_meV_per_magnetic_atom": -0.7}, {"order": "parallel spins", "energy_meV_per_magnetic_atom": 0}, {"order": "spins opposed in none of the V–V pairs at 3.07 Å, none at 4.82 Å, all at 4.98 Å and all at 5.08 Å", "energy_meV_per_magnetic_atom": 0.2}, {"order": "spins opposed in all of the V–V pairs at 3.07 Å, all at 4.82 Å, none at 4.98 Å and none at 5.08 Å", "energy_meV_per_magnetic_atom": 1.7}]}, "ground_state": {"method": "r²SCAN+U", "program": "dft", "energy_above_hull_meV_per_atom": 45}, "notes_on_the_results": {"notes": ["By their coarse meshes of k-points, the list's energies can be several meV off.", "Spins are parallel out to 3.07 Å, and opposed in all of the V–V pairs at 4.82 Å and in none at 4.98 Å. The spins form (010) layers 1.6 to 4.2 Å apart, two up and two down.", "This is the lowest state found from 18 collinear starts. The list's distances and energies, per V, are from rougher runs with fewer k-points, on the structure relaxed from parallel spins. With the full k-points, and relaxed only where that promised a gain, this state lies 0.9 meV per V below parallel spins. Relaxing this order promised next to no gain, so its structure is the one to which the parallel start relaxed. The list leaves out further states, from +0.2 up.", "The electrons with a U may settle in several states, and this is the lowest that a search found in this cell."]}}